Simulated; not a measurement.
{"formula": "Nb4In2CN", "space_group": "P-3m1", "property": "plasma frequency and Fermi velocity", "method": {"name": "r²SCAN", "program": "The DFT code and BoltzTraP2 26.3.1", "known_error": "In our tests on 28 metals, its plasma frequencies missed the measured ones by 13% in the median and were mostly too high, most of all in the magnets Fe and FeSn, at 1.7 and 2.6 times the measured."}, "notes": ["BoltzTraP2 interpolated the bands from 181 irreducible k-points. The sums over the Fermi surface are at 300 K, without spin–orbit coupling. The plasma frequency is Drude's, unscreened. All electrons are taken to have one mean free path λ, which isn't calculated. Correlations that make electrons heavier are left out."], "values": {"plasma_frequency_eV": 4.3, "rms_fermi_velocity_1e5_m_per_s": 4.62, "resistivity_times_mean_free_path_1e-16_ohm_m2": 13.1, "lowest_plasma_frequency_eV": 2.46, "highest_plasma_frequency_eV": 4.97, "resistivity_times_mean_free_path_along_best_axis_1e-16_ohm_m2": 10.2, "resistivity_times_mean_free_path_along_worst_axis_1e-16_ohm_m2": 30.7}, "structure": {"cell": {"a": 3.182, "c": 14.323}, "sites": [["Nb", "2d", "1/3", "2/3", 0.0832], ["Nb", "2d", "1/3", "2/3", 0.4197], ["In", "2d", "1/3", "2/3", 0.7484], ["C", "1a", 0, 0, 0], ["N", "1b", 0, 0, 0.5]], "relaxed_in": "r²SCAN", "starting_structure": "a calculated one from the Open Quantum Materials Database"}, "ground_state": {"method": "r²SCAN", "program": "dft", "energy_above_hull_meV_per_atom": 61, "magnetic_order": "none"}, "notes_on_the_results": {"notes": ["The plasma frequency is 4.97 eV in the ab plane and 2.46 along c, with a root mean square of 4.30. On their own k-mesh, these sums have 0.52 states per eV and atom at the Fermi level.", "The resistivity times λ is 10.2 × 10⁻¹⁶ Ω m² in the ab plane and 30.7 along c, with a harmonic mean of 13.1."]}, "run_times": {"this_property": ["r²SCAN single point with band energies (8 atoms, 432 k-points, bands at 100 k-points): 14 s on 4 vCPUs (AMD EPYC).", "r²SCAN single point with band energies, 2 runs (8 atoms, 432 k-points): 7 s (bands at 181 k-points) and 12 s (bands at 320 k-points) on 16 vCPUs.", "BoltzTraP2, band interpolation and Boltzmann transport, 2 runs (8 atoms, 4 bands): 5 s (100 irreducible k-points) and 5 s (181 irreducible k-points) on 4 vCPUs (AMD EPYC).", "Together these used 6.7 vCPU-minutes."]}}